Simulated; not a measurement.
{"material": "amorphous Ga₀.₉Zr₀.₁O₁.₅₅ on GaSb", "family": "amorphous insulators on silicon, germanium and other cubic channels", "design": {"channel": "GaSb", "host": "Ga", "guest": "Zr", "share": 0.1, "nitrogen": 0}, "what": "one cell of amorphous Ga₀.₉Zr₀.₁O₁.₅₅", "formula": "Ga42Zr5O73", "method": "Quenched from the melt with the learned potential PET-MAD, which also gave the vibrations, and relaxed with its cell in r²SCAN (our DFT code). The gap with vibrations is from one snapshot, so its difference from the gap at rest is noisy. A gap is at Γ. It passes over one filled level for every 20 anions, and up to as many empty ones that are spread over fewer than ten atoms. The optical permittivity is from r²SCAN in VASP.", "check_against_measurements": {"summary": "This method failed its check, against internal photoemission from one group on 12 channels and photoemission from seven groups on silicon. Between channels, a change in the insulator's conduction edge over the channel's valence edge was 0.68 eV off (root mean square), where 0.5 was allowed and predicting no change gives 0.70. A change of insulator was 0.69 eV off for electrons, against 0.64, and 0.87 for holes, against 0.92. Without silica, both were about twice as far off as predicting no change. Against internal photoemission, the conduction edges of insulators other than silica lay 0.5 eV too low on silicon, on average, and 0.5 eV too high on germanium. Barriers for holes were 0.7 eV too high on average, and Al₂O₃'s and HfO₂'s on silicon 0.9 to 2.3 eV too high. Nine of the alloy channels weren't compared, SiGe among them. The channel's gap, which the barrier for electrons subtracts, is unchecked, as are the density, the permittivity and the bonds.", "properties": {}}, "caveats": ["By our own rule, a cell is partly crystallised if its cations' strongest Bragg peak is over half a perfect crystal's. Glassy ones have 0.15 to 0.4 of it, and some lie between.", "The hybrid's gaps of these glasses can miss those of real films by about 2 eV either way. Silica's is 9.9 eV against a measured 8.9 (Afanas'ev and Stesmans, 2000)."], "quench_ps": 15.0, "partly_crystallised": false, "density_g_cm3": 5.077, "optical_permittivity_zz": 3.548, "gap_ev": {"r2scan": 3.016, "hse06": 4.149, "dielectric_dependent_pbe0": 5.207, "dielectric_dependent_pbe0_with_vibrations": 5.09}, "cations": {"Ga": {"anions_around": 4.548, "median_bond_angstrom": 1.888}, "Zr": {"anions_around": 6.4, "median_bond_angstrom": 2.152}}, "largest_force_left_ev_angstrom": 0.036, "structure_from_learned_potential": {"lattice_angstrom": [[11.423, 0.0, 0.0], [0.0, 11.423, 0.0], [0.0, 0.0, 11.423]], "sites_fractional": [["O", 0.9178, 0.2577, 0.891], ["Ga", 0.3879, 0.3206, 0.3312], ["O", 0.2085, 0.2064, 0.9145], ["O", 0.8047, 0.8157, 0.0623], ["Ga", 0.9972, 0.133, 0.4909], ["O", 0.2454, 0.4713, 0.8221], ["Ga", 0.5641, 0.7007, 0.2347], ["O", 0.6738, 0.8016, 0.3051], ["O", 0.5365, 0.1733, 0.3423], ["Ga", 0.8844, 0.3528, 0.4712], ["O", 0.0549, 0.6506, 0.9553], ["O", 0.9557, 0.9862, 0.4459], ["O", 0.297, 0.561, 0.0571], ["Zr", 0.7934, 0.939, 0.3566], ["O", 0.5136, 0.1424, 0.0921], ["O", 0.5058, 0.3782, 0.2283], ["O", 0.1975, 0.9311, 0.3396], ["O", 0.9818, 0.2486, 0.3758], ["Ga", 0.8835, 0.4931, 0.2497], ["Ga", 0.4843, 0.2105, 0.7273], ["O", 0.4887, 0.3635, 0.7661], ["O", 0.4197, 0.5916, 0.6222], ["O", 0.544, 0.9135, 0.0117], ["O", 0.0898, 0.5525, 0.5805], ["O", 0.7862, 0.6153, 0.4734], ["Ga", 0.0183, 0.674, 0.7869], ["Ga", 0.2712, 0.6003, 0.2636], ["O", 0.9824, 0.0611, 0.913], ["Ga", 0.9829, 0.5036, 0.9927], ["Ga", 0.0547, 0.8744, 0.3834], ["O", 0.7397, 0.0937, 0.443], ["Ga", 0.5165, 0.0559, 0.231], ["O", 0.913, 0.3549, 0.1616], ["Ga", 0.6983, 0.2052, 0.3314], ["Ga", 0.5896, 0.4521, 0.8601], ["O", 0.4742, 0.5645, 0.8666], ["O", 0.3924, 0.0055, 0.4414], ["Ga", 0.3791, 0.4829, 0.734], ["O", 0.4893, 0.4065, 0.4469], ["Ga", 0.7698, 0.0918, 0.1194], ["O", 0.8303, 0.4558, 0.9574], ["O", 0.5756, 0.1515, 0.608], ["O", 0.0961, 0.2961, 0.6704], ["Ga", 0.1746, 0.6915, 0.5556], ["O", 0.6152, 0.3688, 0.9942], ["Ga", 0.4748, 0.1325, 0.4877], ["O", 0.2827, 0.6514, 0.4316], ["Ga", 0.9794, 0.2185, 0.2191], ["O", 0.652, 0.7023, 0.6359], ["Ga", 0.1874, 0.7078, 0.0415], ["Ga", 0.2557, 0.0836, 0.3832], ["O", 0.4214, 0.9297, 0.2263], ["O", 0.9333, 0.8369, 0.2778], ["O", 0.7245, 0.4885, 0.211], ["O", 0.9365, 0.5908, 0.1347], ["Ga", 0.4925, 0.7347, 0.6449], ["Ga", 0.6129, 0.451, 0.34], ["O", 0.9988, 0.5011, 0.8003], ["O", 0.1672, 0.713, 0.7264], ["O", 0.3305, 0.7752, 0.9962], ["O", 0.8057, 0.0182, 0.7095], ["O", 0.8887, 0.217, 0.5763], ["Ga", 0.5021, 0.3047, 0.0894], ["Ga", 0.2604, 0.1735, 0.0925], ["O", 0.0941, 0.389, 0.0066], ["O", 0.1553, 0.1243, 0.5061], ["O", 0.7307, 0.345, 0.4043], ["Ga", 0.6642, 0.8022, 0.9893], ["Zr", 0.7981, 0.8353, 0.7015], ["O", 0.0968, 0.1789, 0.1163], ["Ga", 0.7555, 0.5738, 0.6318], ["Ga", 0.8408, 0.1154, 0.8415], ["Ga", 0.7584, 0.3818, 0.0876], ["O", 0.0899, 0.8543, 0.0329], ["O", 0.7083, 0.4893, 0.7637], ["O", 0.2891, 0.4539, 0.3309], ["O", 0.4234, 0.8214, 0.7551], ["O", 0.3308, 0.1622, 0.696], ["O", 0.7317, 0.0773, 0.9641], ["O", 0.2876, 0.4148, 0.6043], ["Ga", 0.4282, 0.6429, 0.9976], ["Ga", 0.2712, 0.8419, 0.7199], ["O", 0.6979, 0.8115, 0.8356], ["Ga", 0.7464, 0.1399, 0.61], ["Ga", 0.2471, 0.4219, 0.9769], ["O", 0.3983, 0.7106, 0.248], ["O", 0.5794, 0.6062, 0.3643], ["O", 0.5032, 0.7932, 0.4894], ["Zr", 0.9556, 0.7663, 0.1194], ["O", 0.2019, 0.9595, 0.8066], ["O", 0.3089, 0.0346, 0.0163], ["O", 0.743, 0.2322, 0.756], ["O", 0.8881, 0.6734, 0.6729], ["O", 0.8942, 0.0783, 0.2149], ["O", 0.3068, 0.1774, 0.253], ["O", 0.5711, 0.6851, 0.0697], ["O", 0.152, 0.6883, 0.1983], ["Ga", 0.1279, 0.4477, 0.7005], ["Ga", 0.2315, 0.2477, 0.5966], ["Ga", 0.6635, 0.7293, 0.4571], ["Ga", 0.9505, 0.606, 0.5038], ["O", 0.7599, 0.8614, 0.5149], ["O", 0.3437, 0.2281, 0.4665], ["O", 0.2622, 0.8337, 0.5565], ["O", 0.4708, 0.109, 0.8502], ["O", 0.7145, 0.239, 0.1687], ["O", 0.961, 0.8321, 0.8024], ["O", 0.3452, 0.3149, 0.0511], ["Ga", 0.2961, 0.0896, 0.848], ["Ga", 0.57, 0.0626, 0.9606], ["O", 0.0417, 0.7412, 0.4719], ["O", 0.675, 0.0163, 0.2288], ["Ga", 0.0607, 0.9262, 0.8893], ["Ga", 0.3872, 0.9062, 0.0696], ["Ga", 0.0558, 0.2158, 0.9587], ["Ga", 0.3648, 0.5065, 0.4841], ["Zr", 0.8545, 0.3801, 0.7794], ["Zr", 0.3594, 0.8308, 0.395], ["O", 0.9545, 0.4837, 0.3897], ["O", 0.8616, 0.4433, 0.6069]]}, "structure_after_r2scan": {"lattice_angstrom": [[11.403, -0.021, 0.031], [-0.021, 11.591, 0.077], [0.031, 0.077, 11.266]], "sites_fractional": [["O", 0.9121, 0.2576, 0.9035], ["Ga", 0.3849, 0.3239, 0.3315], ["O", 0.21, 0.2026, 0.9138], ["O", 0.805, 0.8101, 0.0581], ["Ga", 0.9956, 0.1297, 0.4896], ["O", 0.2451, 0.4737, 0.8252], ["Ga", 0.5654, 0.7021, 0.2349], ["O", 0.6767, 0.8004, 0.3024], ["O", 0.5372, 0.1717, 0.3443], ["Ga", 0.8868, 0.3503, 0.4757], ["O", 0.054, 0.6508, 0.9559], ["O", 0.956, 0.9846, 0.446], ["O", 0.2975, 0.5636, 0.0631], ["Zr", 0.793, 0.9403, 0.3536], ["O", 0.5137, 0.1416, 0.0913], ["O", 0.5062, 0.3755, 0.2284], ["O", 0.1967, 0.9336, 0.3388], ["O", 0.9834, 0.248, 0.3762], ["Ga", 0.8835, 0.4892, 0.2522], ["Ga", 0.4833, 0.2144, 0.7286], ["O", 0.4876, 0.3647, 0.7673], ["O", 0.4183, 0.5916, 0.6215], ["O", 0.5435, 0.9128, 0.01], ["O", 0.0905, 0.5545, 0.582], ["O", 0.7919, 0.6159, 0.4714], ["Ga", 0.0173, 0.6743, 0.7866], ["Ga", 0.2727, 0.603, 0.2591], ["O", 0.9865, 0.0641, 0.9008], ["Ga", 0.9857, 0.5025, 0.995], ["Ga", 0.0539, 0.8746, 0.3812], ["O", 0.7404, 0.0927, 0.4435], ["Ga", 0.5153, 0.0566, 0.2339], ["O", 0.912, 0.3545, 0.1632], ["Ga", 0.6975, 0.2084, 0.337], ["Ga", 0.5873, 0.453, 0.8616], ["O", 0.4723, 0.5632, 0.8688], ["O", 0.3903, 0.0068, 0.4437], ["Ga", 0.3781, 0.4822, 0.7341], ["O", 0.487, 0.4088, 0.4479], ["Ga", 0.767, 0.0953, 0.121], ["O", 0.8314, 0.4587, 0.96], ["O", 0.5748, 0.157, 0.6081], ["O", 0.0948, 0.2986, 0.6738], ["Ga", 0.1757, 0.6919, 0.555], ["O", 0.6169, 0.3659, 0.9938], ["Ga", 0.4706, 0.1328, 0.4907], ["O", 0.2838, 0.6526, 0.4298], ["Ga", 0.9795, 0.2189, 0.2182], ["O", 0.6522, 0.697, 0.6317], ["Ga", 0.1859, 0.7133, 0.0391], ["Ga", 0.2539, 0.0835, 0.3833], ["O", 0.4209, 0.9308, 0.2277], ["O", 0.9327, 0.8399, 0.2747], ["O", 0.7247, 0.4852, 0.2125], ["O", 0.9389, 0.5889, 0.1386], ["Ga", 0.4936, 0.7318, 0.6426], ["Ga", 0.6121, 0.4508, 0.3414], ["O", 0.9992, 0.4999, 0.8034], ["O", 0.1675, 0.713, 0.7275], ["O", 0.3308, 0.7762, 0.994], ["O", 0.8017, 0.018, 0.7104], ["O", 0.8898, 0.2132, 0.5773], ["Ga", 0.5025, 0.3013, 0.0895], ["Ga", 0.2603, 0.1723, 0.0896], ["O", 0.0964, 0.3892, 0.0092], ["O", 0.154, 0.1251, 0.5082], ["O", 0.7307, 0.3452, 0.4094], ["Ga", 0.663, 0.8029, 0.9872], ["Zr", 0.7996, 0.8368, 0.6991], ["O", 0.0959, 0.1771, 0.1151], ["Ga", 0.759, 0.573, 0.6329], ["Ga", 0.8406, 0.117, 0.8408], ["Ga", 0.7583, 0.3804, 0.0892], ["O", 0.0872, 0.8539, 0.0285], ["O", 0.7083, 0.4885, 0.7658], ["O", 0.2893, 0.4573, 0.3285], ["O", 0.425, 0.8173, 0.7537], ["O", 0.3305, 0.1655, 0.6952], ["O", 0.7317, 0.0756, 0.9645], ["O", 0.2858, 0.4153, 0.6042], ["Ga", 0.4277, 0.6452, 0.998], ["Ga", 0.2728, 0.8397, 0.7201], ["O", 0.6949, 0.8109, 0.8312], ["Ga", 0.7449, 0.1403, 0.6112], ["Ga", 0.249, 0.4264, 0.983], ["O", 0.4002, 0.7134, 0.2455], ["O", 0.5824, 0.6051, 0.3642], ["O", 0.5036, 0.7934, 0.4857], ["Zr", 0.9545, 0.7623, 0.1184], ["O", 0.2044, 0.9582, 0.8033], ["O", 0.3088, 0.0328, 0.0165], ["O", 0.7453, 0.2331, 0.7569], ["O", 0.8876, 0.6729, 0.6759], ["O", 0.8924, 0.081, 0.216], ["O", 0.3063, 0.1772, 0.2514], ["O", 0.5713, 0.6853, 0.0681], ["O", 0.1525, 0.6933, 0.1983], ["Ga", 0.1278, 0.4482, 0.7027], ["Ga", 0.2288, 0.2498, 0.5965], ["Ga", 0.6671, 0.7269, 0.4555], ["Ga", 0.9543, 0.6044, 0.4999], ["O", 0.7606, 0.8601, 0.5135], ["O", 0.342, 0.2299, 0.4658], ["O", 0.2618, 0.833, 0.555], ["O", 0.4713, 0.107, 0.848], ["O", 0.7127, 0.2389, 0.1717], ["O", 0.9621, 0.8335, 0.7975], ["O", 0.3463, 0.3151, 0.0497], ["Ga", 0.2966, 0.0869, 0.8466], ["Ga", 0.5701, 0.0611, 0.9603], ["O", 0.0433, 0.7399, 0.4684], ["O", 0.6726, 0.0124, 0.2268], ["Ga", 0.0598, 0.9279, 0.8837], ["Ga", 0.387, 0.9053, 0.0696], ["Ga", 0.0566, 0.2151, 0.9556], ["Ga", 0.3635, 0.5087, 0.4827], ["Zr", 0.854, 0.3815, 0.7866], ["Zr", 0.3594, 0.8326, 0.3935], ["O", 0.958, 0.4794, 0.392], ["O", 0.8614, 0.4405, 0.6109]]}, "run_times": ["r²SCAN and HSE06 on the channel's crystal in our DFT code (8 atoms): 64 s on 16 vCPUs (AMD EPYC).", "melt, quench and vibrations of the glass with PET-MAD, 6 runs (120 atoms): 2,066 to 2,532 s each on 4 vCPUs (AMD EPYC).", "r²SCAN relaxation of the glass in our DFT code, 6 runs (120 atoms): 149 to 357 s each on 16 vCPUs (AMD EPYC, Intel Xeon).", "levels of the glass in our DFT code, once with HSE06 and twice with dielectric-dependent PBE0, 6 runs (120 atoms): 392 to 522 s each on 16 vCPUs (AMD EPYC).", "melt and quench of the insulator on the channel with PET-MAD, 10 runs (281 atoms): 713 to 1,673 s each on 16 vCPUs (AMD EPYC, Intel Xeon).", "r²SCAN relaxation of the stack in our DFT code, 10 runs (281 atoms): 298 to 769 s each on 16 vCPUs (AMD EPYC, Intel Xeon)."]}